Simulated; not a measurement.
{"formula": "AgC4PN4F2", "space_group": "Pbcm", "property": "spin–orbit splittings at the band edges", "method": {"name": "r²SCAN with spin–orbit coupling", "program": "dft", "known_error": "In our tests on 11 semiconductors with no atom heavier than tellurium, r²SCAN's split-off energies were typically 5% under the measured ones (in Carrier and Wei, arXiv:cond-mat/0403409), while its gaps are usually too narrow, and its spin splittings have had only one test against measurement (Sakano et al., arXiv:1205.3005)."}, "notes": ["The bands, and so the gap, were made self-consistent with spin–orbit coupling, with no atom moved.", "The crystal has an inversion, which with time reversal keeps every level twofold, so no band's spins are split.", "Coordinates of k are in the reciprocal axes of the conventional cell.", "The remaining notes are on the crystal's structure and ground state.", "r²SCAN puts Cu's and Ag's filled d levels too high, so such a compound's gap is typically 0.6 to 1.1 eV too narrow, and can close."], "values": {"r²SCAN_gap_without_the_coupling_eV": 4.06, "r²SCAN_gap_with_the_coupling_eV": 3.98, "valence_top_at": "zone-boundary point k = (0.5, 0, 0)", "conduction_bottom_at": "Γ", "valence_spin_splitting_meV": 0, "valence_spin_splitting_coefficient_α_eV_Å": 0, "conduction_spin_splitting_meV": 0, "conduction_spin_splitting_coefficient_α_eV_Å": 0}, "structure": {"cell": {"a": 5.868, "b": 18.685, "c": 7.889}, "sites": [["Ag", "4d", 0.1156, 0.1462, 0.25], ["C", "4d", 0.3267, 0.9782, 0.25], ["C", "4d", 0.4271, 0.2962, 0.25], ["C", "8e", 0.2452, 0.6396, 0.5862], ["P", "4d", 0.4532, 0.8876, 0.25], ["N", "4d", 0.2466, 0.0344, 0.25], ["N", "4d", 0.351, 0.2393, 0.25], ["N", "8e", 0.1197, 0.6546, 0.0205], ["F", "8e", 0.3717, 0.0891, 0.6042]], "relaxed_in": "r²SCAN", "starting_structure": "a calculated one from the Materials Cloud three-dimensional crystals database, as copied in the data set Massive Atomic Diversity"}, "ground_state": {"method": "r²SCAN", "program": "dft", "energy_above_hull_meV_per_atom": 572, "magnetic_order": "none"}, "notes_on_the_results": {"notes": ["Without the coupling, neither edge is a threefold level that lies clear of the other bands, so no split-off energy is given."]}, "run_times": {"this_property": ["r²SCAN+SOC single point with band energies (48 atoms, 12 k-points, with a search for the band edges over many further k-points): 62 s on 16 vCPUs (Intel Xeon)."]}}